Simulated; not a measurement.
{"formula": "Rb3TlI4", "space_group": "I4/mmm", "property": "spin–orbit splittings at the band edges", "method": {"name": "r²SCAN with spin–orbit coupling", "program": "dft", "known_error": "In our tests on 11 semiconductors with no atom heavier than tellurium, r²SCAN's split-off energies were typically 5% under the measured ones (in Carrier and Wei, arXiv:cond-mat/0403409), while its gaps are usually too narrow, and its spin splittings have had only one test against measurement (Sakano et al., arXiv:1205.3005)."}, "notes": ["The bands, and so the gap, were made self-consistent with spin–orbit coupling, with no atom moved.", "The crystal has an inversion, which with time reversal keeps every level twofold, so no band's spins are split.", "The ground state's gap with the coupling is from another run, whose band edges were sought in another way.", "Coordinates of k are in the reciprocal axes of the conventional cell.", "The remaining notes are on the crystal's structure and ground state.", "Without spin–orbit coupling, the gap in r²SCAN+rVV10 of a halide of Tl or Pb is typically about 10% too narrow.", "With spin–orbit coupling a gap in r²SCAN+rVV10 is usually too narrow, so it needn't be nearer the real one than the gap without."], "structure": {"cell": {"a": 7.21, "c": 14.431}, "sites": [["Rb", "2a", 0, 0, 0], ["Rb", "4d", 0, 0.5, 0.25], ["Tl", "2b", 0, 0, 0.5], ["I", "4c", 0, 0.5, 0], ["I", "4e", 0, 0, 0.256]], "relaxed_in": "r²SCAN+rVV10", "starting_structure": "a calculated one from the Alexandria database"}, "values": {"r²SCAN_gap_without_the_coupling_eV": 3.49, "r²SCAN_gap_with_the_coupling_eV": 2.87, "valence_top_at": "zone-boundary point k = (0.5, 0.5, 0.5)", "conduction_bottom_at": "zone-boundary point k = (0.5, 0.5, 0.5)", "valence_spin_splitting_meV": 0, "valence_spin_splitting_coefficient_α_eV_Å": 0, "conduction_spin_splitting_meV": 0, "conduction_spin_splitting_coefficient_α_eV_Å": 0}, "ground_state": {"method": "r²SCAN+rVV10", "program": "dft", "energy_above_hull_meV_per_atom": 9, "magnetic_order": "none"}, "notes_on_the_results": {"notes": ["Without the coupling, the conduction edge at the zone-boundary point k = (0.5, 0.5, 0) has three levels within 814 meV. With it, the second pair of levels there lies 886 meV higher than the first, and the third 1.41 eV higher. The closest fit to one threefold level has a split-off energy of 1.01 eV. That doesn't count as a value, since levels so far apart may be unrelated, and fit by chance.", "Without the coupling, the valence edge isn't a threefold level that lies clear of the other bands, so it gets no split-off energy."]}, "run_times": {"this_property": ["r²SCAN single point, 2 runs (8 atoms): 7 s (32 k-points) and 16 s (5×5×5 k-mesh) on 4 vCPUs (Intel Xeon).", "r²SCAN single point with band energies, 3 runs (8 atoms, 32 k-points): from 9 s (bands at 6 k-points) to 22 s (bands at 42 k-points) on 4 vCPUs (Intel Xeon), summing to 47 s.", "r²SCAN+SOC single point with band energies (8 atoms, 32 k-points, with a search for the band edges over many further k-points): 14 s on 16 vCPUs (AMD EPYC).", "Together these used 8.4 vCPU-minutes."]}}